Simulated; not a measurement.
{"formula": "AgScP2S6", "space_group": "P-31c", "property": "Bader charges", "method": {"name": "r²SCAN+rVV10, with Bader's analysis of the density", "program": "our DFT code", "known_error": "In our tests on over 100 crystals, our DFT code's and VASP's mean charges of an element differed by 0.01 e in the median, and by about 0.3 e at most, in perchlorates, where our DFT code's match a calculation with all the electrons."}, "notes": ["A Bader charge is not an oxidation state: in a salt it's usually smaller, and in an alloy it also counts how the atoms share the space.", "Our own script averages the atoms' charges, and gives any maximum of the density on a bond between two like atoms of a non-metal or metalloid to those atoms.", "The remaining notes are on the crystal's structure and ground state.", "r²SCAN+rVV10 puts Cu's and Ag's filled d levels too high, so such a compound's gap is typically 0.6 to 1.1 eV too narrow, and can close."], "structure": {"cell": {"a": 6.163, "c": 12.914}, "sites": [["Ag", "2c", "1/3", "2/3", 0.25], ["Sc", "2a", 0, 0, 0.25], ["P", "4f", "1/3", "2/3", 0.6644], ["S", "12i", 0.0303, 0.3383, 0.621]], "relaxed_in": "r²SCAN+rVV10", "starting_structure": "a measured one from the Crystallography Open Database"}, "values": {"mean_charges_e": {"Ag": 0.46, "Sc": 1.86, "P": 1.32, "S": -0.83}, "mean_basin_volumes_Å3": {"Ag": 18.8, "Sc": 10.3, "P": 10.9, "S": 26.9}}, "ground_state": {"method": "r²SCAN+rVV10", "program": "our DFT code", "energy_above_hull_meV_per_atom": 0, "magnetic_order": "none"}, "run_times": {"this_property": ["Our DFT code, r²SCAN+rVV10 single point with Bader charges (20 atoms, 108 k-points): 13 s on 16 vCPUs (AMD EPYC)."]}}